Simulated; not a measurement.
{"formula": "FeSc2VO6", "space_group": "P1", "property": "band gap", "method": {"name": "HSE06, without phonons or spin–orbit coupling", "program": "dft", "known_error": "In our tests on 44 magnetic insulators of 3d metals, HSE06 missed the measured gap, mostly an edge of absorption, by 0.7 eV on average, and was usually too wide."}, "notes": ["Whether the gap is direct is judged in the zone of the magnetic cell, which is twice as large as the crystal's primitive cell and folds its bands.", "HSE06 can hold up moments and open a false gap in a compound that is really a metal, as many with one d electron or a mixed valence are.", "The remaining notes are on the crystal's structure and ground state.", "r²SCAN+U can choose the wrong magnetic order, or give one to a crystal that really has none."], "structure": {"cell": {"a": 5.151, "b": 5.219, "c": 5.519, "alpha": 117.47, "beta": 90.75, "gamma": 118.95}, "sites": [["Fe", "1a", 0, 0, 0], ["Sc", "1a", 0.2142, 0.4402, 0.6384], ["Sc", "1a", 0.7118, 0.4327, 0.1421], ["V", "1a", 0.5079, 0.0196, 0.5244], ["O", "1a", 0.1335, 0.5621, 0.3364], ["O", "1a", 0.3147, 0.2073, 0.8055], ["O", "1a", 0.3926, 0.1908, 0.3199], ["O", "1a", 0.6101, 0.9263, 0.8227], ["O", "1a", 0.7644, 0.9229, 0.3389], ["O", "1a", 0.8876, 0.4989, 0.8116]], "relaxed_in": "r²SCAN+U (U = 2.5 eV on Fe and 1 eV on V)", "starting_structure": "a calculated one from the Alexandria database"}, "values": {"band_gap_eV": 1.84, "gap_type": "indirect, but nearly direct", "least_direct_gap_eV": 1.86, "sizes_of_the_largest_moments_within_atomic_spheres_μB": {"Fe": 3.38, "V": 0.75}}, "ground_state": {"method": "r²SCAN+U", "program": "dft", "energy_above_hull_meV_per_atom": 49, "band_gap_eV": 1.1, "magnetic_order": "antiferromagnetic"}, "run_times": {"this_property": ["HSE06 single point with band energies (20 atoms, 32 k-points, bands at 1 k-point, spin-polarised): 63 s on 16 vCPUs (AMD EPYC)."]}}